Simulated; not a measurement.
{"material": "amorphous Sn₄₈Zn₃₇Ge₁₅ oxide", "family": "amorphous oxide semiconductors", "design": {"base": "Sn", "second": "Ge", "second_percent": 15, "third": "Zn", "third_percent": 37, "fourth": null, "fourth_percent": 0}, "nominal_atomic_percent": {"Ge": 5.7, "O": 61.98, "Sn": 18.25, "Zn": 14.07}, "method": "One cell of this glass, which learned potentials quenched from the melt and DFT then relaxed. One cell's values scatter about the glass's. Springs kept the hot anions from pairing. So fast a quench leaves more disorder than a real glass has, and the composition may really crystallise or unmix. VASP then calculated the cells in r²SCAN+rVV10 at one k-point, without spin. A cell counts as relaxed if no force is over 0.15 eV/Å. A learned potential proposes how the ions follow a strain or a field, and directions in which it slides are pinned. That can leave one cell's modulus a fifth too high. The moduli are Voigt's averages, an upper bound. Neighbours are counted within 1.32 times the cation's usual distance to its three nearest anions, and their means are over the cations. The mean bond length averages each kind of bond's median. The formation energy is from the elements' crystals and molecules, whose runs had their own cutoff and k-meshes, with no correction. The electrons' responses are plain r²SCAN's. ε∞ is from our DFT code, by perturbation theory on a 3×3×3 mesh, with the cells as VASP had relaxed them. The ions' part of κ is VASP's, with Born charges from a finite field at one k-point. The spectrum is VASP's, of independent electrons on a 3×3×3 mesh, with the empty bands raised by HSE06's shift. Tauc's line is fitted where α is 30,000 to 200,000 per cm, and no gap is given where it ends well below the cells' lowest transitions. The index is at 633 nm, from our DFT code's ε∞, with that spectrum's dispersion.", "check_against_measurements": {"summary": "Against measurements on dense films and bulk glasses of oxides and oxynitrides, this method's mean error, and its root-mean-square error in a change, were: density 1% low and 5% (45 cases); Young's modulus 18% low and 21% (29 cases); index 1% high and 3% (34 cases); dielectric constant κ 3% low and 37% (76 cases); Tauc gap 13% low and 23% (31 cases, and 1 with no value). Over amorphous materials of all sorts, they were 1% high and 2% for 50 bond lengths, and 1% high and 13% for 53 coordination numbers. No formation energy or thermal conductivity was compared. Those cases had ε∞ from VASP's finite field at one k-point, so the index and κ with our DFT code's ε∞ haven't been compared with measurements.", "properties": {"density": {"bar": "met", "least_change_taken_as_resolved": "12%"}, "Young's modulus": {"bar": "missed, with an error in a change of 21% (23% among films), against a bar of 11% and 64% for predicting no change", "least_change_taken_as_resolved": "26%"}, "refractive index": {"bar": "missed, with an error in a change of 4.1% among films, against a bar of 3.5% and 19% for predicting no change", "least_change_taken_as_resolved": "7%"}, "dielectric constant κ": {"bar": "missed, with an error in a change of 37% (45% among films), against a bar of 15% and 90% for predicting no change", "least_change_taken_as_resolved": "57%"}, "mean bond length": {"bar": "missed, with an error in a change of 2.7% among films, against a bar of 2% and 22% for predicting no change", "least_change_taken_as_resolved": "4%"}, "mean coordination number": {"bar": "missed, with an error in a change of 13% (15% among films), against a bar of 10% and 69% for predicting no change", "least_change_taken_as_resolved": "17%"}}}, "atoms_in_the_cell": {"Ge": 5, "O": 62, "Sn": 19, "Zn": 14}, "density_g_per_cm3": 6.149, "youngs_modulus_gpa": 118.729, "mean_coordination": 5.158, "mean_bond_length_angstrom": 2.015, "formation_energy_ev_per_atom": -1.712, "static_dielectric_constant": 13.593, "refractive_index": 2.088, "bulk_modulus_gpa": 116.738, "shear_modulus_gpa": 44.618, "electronic_dielectric_constant": 4.163, "hse06_gap_between_levels_at_gamma_ev": 2.342, "failures": [], "structure_from_the_learned_potential": {"cubic_cell_side_angstrom": 10.715, "positions_angstrom": {"Ge": [[10.256, 1.202, 7.053], [9.992, 8.863, 8.619], [6.178, 4.814, 9.102], [9.337, 6.712, 2.401], [3.705, 2.3, 4.651]], "O": [[5.122, 4.746, 4.25], [6.385, 6.583, 8.818], [1.7, 1.044, 2.216], [5.881, 1.487, 7.426], [3.984, 3.594, 0.981], [7.931, 0.577, 3.894], [0.601, 2.354, 6.033], [5.812, 8.442, 0.192], [9.558, 8.309, 1.627], [7.697, 9.506, 6.644], [3.841, 3.11, 6.241], [7.358, 4.341, 7.877], [3.327, 9.3, 10.345], [6.849, 0.678, 10.043], [0.602, 8.36, 9.637], [6.811, 9.514, 2.345], [1.529, 8.431, 1.482], [9.471, 2.958, 0.329], [5.291, 10.084, 4.611], [9.466, 0.172, 1.164], [8.507, 8.492, 4.31], [10.457, 2.466, 8.354], [3.912, 6.036, 7.019], [9.032, 6.339, 9.544], [3.058, 0.354, 7.373], [5.261, 2.095, 4.012], [4.952, 8.359, 6.298], [7.081, 2.153, 1.994], [6.127, 7.134, 3.973], [7.334, 6.627, 6.136], [2.754, 3.555, 3.901], [10.323, 2.672, 3.358], [3.865, 1.144, 9.812], [8.492, 1.259, 7.35], [1.154, 5.399, 8.866], [7.641, 3.51, 5.047], [1.191, 0.398, 10.309], [2.744, 0.81, 4.756], [0.096, 10.073, 3.302], [7.634, 6.704, 1.511], [1.542, 5.288, 6.073], [4.776, 6.159, 1.312], [4.702, 0.598, 1.534], [9.869, 7.786, 7.201], [4.657, 3.972, 8.989], [5.444, 9.544, 8.602], [0.145, 6.929, 3.608], [8.772, 5.551, 3.688], [10.349, 0.186, 5.572], [10.104, 5.523, 1.269], [1.525, 3.251, 0.422], [2.747, 8.5, 7.682], [2.061, 5.934, 0.7], [0.13, 10.364, 8.009], [2.08, 8.833, 5.032], [6.853, 4.328, 10.621], [9.818, 4.916, 6.646], [2.877, 6.144, 3.723], [3.901, 8.382, 2.392], [3.632, 6.597, 9.512], [8.431, 9.23, 9.29], [2.358, 3.143, 8.526]], "Sn": [[4.062, 2.116, 8.055], [8.8, 9.813, 2.785], [1.98, 7.851, 3.362], [5.122, 10.353, 10.53], [4.72, 7.621, 8.141], [6.657, 8.597, 5.239], [0.756, 1.183, 4.109], [5.882, 7.663, 2.08], [2.788, 4.514, 10.101], [6.982, 5.334, 4.602], [3.448, 5.095, 5.342], [6.028, 0.569, 3.054], [0.781, 3.92, 7.405], [7.13, 10.66, 8.162], [3.332, 7.51, 0.605], [2.11, 10.01, 8.901], [8.539, 6.086, 7.62], [0.672, 10.243, 1.328], [3.582, 9.812, 5.808]], "Zn": [[8.719, 4.725, 0.077], [0.299, 2.146, 10.133], [3.033, 1.815, 0.99], [8.212, 1.512, 0.464], [7.672, 7.709, 10.439], [2.048, 6.667, 7.636], [8.395, 2.468, 3.592], [0.117, 3.618, 1.746], [7.267, 2.698, 6.708], [3.833, 4.891, 2.497], [5.817, 3.221, 1.105], [9.579, 9.168, 5.753], [0.348, 6.5, 10.465], [10.501, 5.618, 4.952]]}}, "structure_relaxed_by_dft": {"cubic_cell_side_angstrom": 10.692, "positions_angstrom": {"Ge": [[10.26, 1.182, 7.016], [10.058, 8.879, 8.584], [6.155, 4.792, 9.098], [9.309, 6.689, 2.451], [3.668, 2.316, 4.6]], "O": [[5.085, 4.751, 4.233], [6.361, 6.538, 8.733], [1.698, 0.98, 2.201], [5.875, 1.478, 7.398], [3.956, 3.56, 0.964], [7.91, 0.574, 3.91], [0.625, 2.338, 6.005], [5.956, 8.436, 0.187], [9.435, 8.281, 1.532], [7.694, 9.44, 6.631], [3.822, 3.12, 6.193], [7.368, 4.304, 7.904], [3.361, 9.255, 10.36], [6.832, 0.688, 10.004], [0.637, 8.337, 9.645], [6.782, 9.482, 2.379], [1.489, 8.372, 1.462], [9.423, 2.991, 0.327], [5.292, 10.094, 4.615], [9.422, 0.186, 1.157], [8.503, 8.446, 4.271], [10.425, 2.455, 8.324], [3.874, 6.025, 7.009], [9.009, 6.374, 9.578], [3.079, 0.395, 7.282], [5.213, 2.129, 3.923], [4.941, 8.325, 6.259], [7.078, 2.149, 2.005], [6.107, 7.115, 3.954], [7.317, 6.609, 6.121], [2.696, 3.566, 3.859], [10.305, 2.629, 3.331], [3.781, 1.031, 9.712], [8.49, 1.225, 7.32], [1.137, 5.379, 8.855], [7.59, 3.484, 5.04], [1.161, 0.397, 10.276], [2.739, 0.801, 4.701], [0.099, 9.988, 3.266], [7.615, 6.599, 1.596], [1.511, 5.284, 6.049], [4.743, 6.135, 1.295], [4.714, 0.618, 1.499], [9.882, 7.762, 7.195], [4.639, 3.934, 8.971], [5.435, 9.516, 8.571], [0.111, 6.977, 3.623], [8.777, 5.507, 3.744], [10.315, 0.165, 5.526], [10.101, 5.517, 1.312], [1.512, 3.217, 0.415], [2.766, 8.527, 7.691], [2.052, 5.871, 0.721], [0.235, 10.354, 7.953], [2.062, 8.819, 5.047], [6.803, 4.325, 10.637], [9.769, 4.926, 6.685], [2.844, 6.166, 3.717], [3.885, 8.379, 2.369], [3.616, 6.576, 9.491], [8.499, 9.294, 9.256], [2.345, 3.125, 8.478]], "Sn": [[4.062, 2.127, 7.997], [8.771, 9.806, 2.783], [1.946, 7.872, 3.359], [5.153, 10.296, 10.516], [4.716, 7.593, 8.11], [6.652, 8.568, 5.21], [0.758, 1.149, 4.082], [5.862, 7.616, 2.055], [2.769, 4.479, 10.065], [6.953, 5.313, 4.597], [3.418, 5.105, 5.324], [6.016, 0.58, 3.053], [0.759, 3.917, 7.381], [7.126, 10.625, 8.127], [3.285, 7.464, 0.606], [2.241, 10.1, 8.899], [8.481, 6.1, 7.656], [0.642, 10.187, 1.283], [3.587, 9.793, 5.78]], "Zn": [[8.647, 4.775, 0.156], [0.255, 2.148, 10.11], [3.014, 1.786, 0.997], [8.178, 1.546, 0.441], [7.925, 7.877, 10.629], [2.018, 6.69, 7.654], [8.387, 2.472, 3.595], [0.111, 3.613, 1.744], [7.282, 2.687, 6.718], [3.722, 4.874, 2.46], [5.786, 3.217, 1.155], [9.592, 9.094, 5.723], [0.328, 6.479, 10.451], [10.457, 5.642, 4.985]]}}, "run_times": ["r²SCAN response to a field in our DFT code, 4 runs (100 atoms): 27 to 33 s each on one H100."]}